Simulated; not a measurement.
{"formula": "Sr3SiO", "space_group": "Pnma", "property": "electric field gradients and quadrupole couplings", "method": {"name": "r²SCAN+rVV10", "program": "dft", "known_error": "In our tests on 74 crystals, 83 quadrupole couplings of various elements lay typically 10% from the measured ones, and within 25% four times in five, though small ones can be far off."}, "notes": ["The gradients are for atoms at rest. Vzz is the tensor's principal value of largest size. A coupling is the size of eQVzz/h, for the isotope's tabulated quadrupole moment Q (Stone, IAEA, INDC(NDS)-0833, 2021). A site's number counts its element's sites in the structure's order."], "caution": "Some of these results are doubtful; see the notes after them.", "structure": {"cell": {"a": 7.099, "b": 10.044, "c": 7.103}, "sites": [["Sr", "4c", 0.0069, 0.25, 0.0559], ["Sr", "8d", 0.2235, 0.0289, 0.7233], ["Si", "4c", 0.4811, 0.25, -0.004], ["O", "4a", 0, 0, 0]], "relaxed_in": "r²SCAN+rVV10", "starting_structure": "a measured one from the Crystallography Open Database"}, "values": {"sites": {"Sr1": {"Vzz_1e21_V_per_m2": -7.06, "asymmetry": 0.25, "isotope": "87Sr", "quadrupole_coupling_size_MHz": 52.1, "highest_NQR_line_MHz": 8.64}, "Sr2": {"Vzz_1e21_V_per_m2": -7.04, "asymmetry": 0.23, "isotope": "87Sr", "quadrupole_coupling_size_MHz": 51.9, "highest_NQR_line_MHz": 8.62}, "Si": {"Vzz_1e21_V_per_m2": 1.0, "asymmetry": 0.99}, "O": {"Vzz_1e21_V_per_m2": 0.156, "asymmetry": 0.44, "Vzz_axis": "at 46° to its shortest bond (to Sr)", "isotope": "17O", "quadrupole_coupling_size_MHz": 0.096, "highest_NQR_line_MHz": 0.028}}}, "ground_state": {"method": "r²SCAN+rVV10", "program": "dft", "energy_above_hull_meV_per_atom": 0, "magnetic_order": "none"}, "notes_on_the_results": {"notes": ["By Löwdin's projections, O's p orbital along the axis of Vzz holds 1.67 electrons, and the two across it 1.67 each on average. These counts move charge from anions to cations, so they compare only between sites with like neighbours, and to about 0.03 electron. So small an imbalance says little about the gradient.", "Where the asymmetry is near 1, Vzz's sign and axis say little.", "The remaining notes are on the crystal's structure and ground state.", "In r²SCAN+rVV10, a gap as narrow as this crystal's is often half the real one, or less."]}, "run_times": {"this_property": ["r²SCAN+rVV10 single point with electric field gradients (20 atoms, 72 k-points): 12 s on 16 vCPUs (Intel Xeon).", "r²SCAN+rVV10 single point (20 atoms, 72 k-points): 14 s on 16 vCPUs (AMD EPYC).", "Together these used 6.9 vCPU-minutes."]}}